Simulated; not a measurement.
{"formula": "Fe5Si", "space_group": "P-3m1", "property": "surface energy and work function", "of": {"face": "(1 0 -1 0)", "termination": "2 Fe, with FeSi at 1.16 Å beneath it as cut"}, "method": {"name": "r²SCAN on a slab", "program": "dft", "known_error": "In our r²SCAN tests on four faces of Fe and Ni, work functions were 0.25 to 1.0 eV too low, and Fe's mean surface energy matched measurement; other magnets' are untested."}, "notes": ["The slab was started in the crystal's magnetic order, and no other was tried at the face.", "The surface stress is rough: in our test on one face of a metal, it went from 0.8 to 1.9 N/m with the mesh and the thickness.", "The moments are sizes, for each element's outermost atoms, however deep those lie. Each is within a sphere whose radius is about 0.4 of its atom's shortest bond, so a change in that bond at the face changes the value by that alone.", "The cut breaks 60.5 Fe–Fe (2.43 to 2.90 Å) and 20.2 Fe–Si (2.47 to 2.81 Å) bonds per nm², for the two new faces together.", "The slab is bare and stoichiometric. A learned potential (PET-OMat) chose its cut and starting positions, from which r²SCAN relaxed it. A reconstruction may have been missed, and no other thickness was tried.", "The remaining notes are on the crystal's structure and ground state.", "r²SCAN puts the magnetic metals Cr, Fe and Co too low in energy beside many of their compounds, so one that has been made can seem unstable, most of all where that element is among its competing phases.", "r²SCAN can give a metal moments that are too large, or that the real one lacks, and can choose the wrong order."], "structure": {"cell": {"a": 4.006, "c": 4.949}, "sites": [["Fe", "1a", 0, 0, 0], ["Fe", "2d", "1/3", "2/3", 0.1762], ["Fe", "2d", "1/3", "2/3", 0.6751], ["Si", "1b", 0, 0, 0.5]], "relaxed_in": "r²SCAN", "starting_structure": "a calculated one from the Alexandria database", "slab": {"atoms": 18, "thickness_A": 10.4, "surface_cell": {"a": 4.01, "b": 4.95, "gamma": 90.0}}}, "values": {"surface_energy_J_per_m2": 2.54, "work_function_eV": 4.11, "tensile_surface_stress_averaged_over_directions_N_per_m": 2.1, "outer_atoms_move_out_from_slab_middle_A": {"Fe": -0.09}, "moment_within_spheres_of_topmost_atoms_μB": {"Fe": 2.87}, "their_moment_within_spheres_in_the_crystal_μB": {"Fe": 2.58}}, "ground_state": {"method": "r²SCAN", "program": "dft", "energy_above_hull_meV_per_atom": 1, "magnetic_order": "ferromagnetic"}, "run_times": {"this_property": ["The learned potential PET-OMat, first guess at the structure, which DFT may not use (6 atoms): 7 s on 4 vCPUs (Intel Xeon).", "The learned potential PET-OMat, screening and relaxations of candidate slabs, 3 runs (at most 96 atoms): from 30 s (1 face) to 3.1 min (14 faces) on 16 vCPUs, summing to 4.3 min.", "r²SCAN relaxation in a fixed cell, 2 runs (spin-polarised, cell with vacuum, 5 steps): 5 s (18 atoms, 81 k-points) and 6 s (36 atoms, 45 k-points) on one H100 GPU.", "r²SCAN relaxation in a fixed cell, 3 runs (spin-polarised, cell with vacuum): from 62 s (18 atoms, 72 k-points, 6 steps) to 3.4 min (36 atoms, 54 k-points, 5 steps) on 16 vCPUs (Intel Xeon), summing to 6.2 min.", "r²SCAN single point, 6 runs (spin-polarised): from 55 s (6 atoms, 2,926 k-points) to 6.4 min (36 atoms, 112 k-points, cell with vacuum) on 16 vCPUs (Intel Xeon), summing to 16 min.", "r²SCAN single point, 3 runs (spin-polarised): from 49 s (6 atoms, 14×14×14 k-mesh) to 4.7 min (6 atoms, 3,234 k-points) on 4 vCPUs, summing to 6.4 min.", "Together these used 7.5 vCPU-hours and 11 s of an H100.", "These runs were for 5 cuts of its faces together."]}}